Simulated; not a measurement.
{"formula": "K4PbF6", "space_group": "R-3c", "property": "core-level binding energy in X-ray photoemission", "of": {"line": "F 1s"}, "method": {"name": "HSE06 without the valence electrons' spin–orbit coupling, with a core electron taken out of one atom in a supercell of 44 atoms, and the valence electrons relaxed (ΔSCF)", "program": "dft", "known_error": "In our tests without moments, this calculation in HSE06 missed 25 measured lines of B to Ti by 0.45 eV on average, mostly on the low side."}, "notes": ["The hole leaves the supercell charged. The DFT code adds 1.00 eV for its periodic images, with the electrons' permittivity of 2.2 that it gives in r²SCAN.", "Counted from the valence band's top, an energy tells as much of that top as of the atom's charge, and a spectrum that is counted from the Fermi level would lie higher.", "The energies are the calculation's own, with no measured line to set their scale. In the supercell, the DFT code's search for a lower state of the electrons was off. Satellites, vibrations and surfaces are left out.", "The remaining notes are on the crystal's structure and ground state.", "Without spin–orbit coupling, the gap in r²SCAN of a halide of Tl or Pb is typically about 10% too narrow.", "With spin–orbit coupling a gap in r²SCAN is usually too narrow, so it needn't be nearer the real one than the gap without."], "structure": {"cell": {"a": 10.589, "c": 13.118}, "sites": [["K", "6a", 0, 0, 0.25], ["K", "18e", 0.3578, 0, 0.25], ["Pb", "6b", 0, 0, 0], ["F", "36f", 0.0301, 0.1955, 0.3897]], "relaxed_in": "r²SCAN", "starting_structure": "a calculated one from the Materials Cloud three-dimensional crystals database, as copied in the data set Massive Atomic Diversity"}, "values": {"binding_energy_from_the_valence_band_top_eV": 680.63, "counted_from": "the valence band's top"}, "ground_state": {"method": "r²SCAN", "program": "dft", "energy_above_hull_meV_per_atom": 57, "magnetic_order": "none"}, "notes_on_the_results": {"notes": ["The same calculation in plain r²SCAN gives 682.20 eV. Part of that difference is the core's own, and alike in all of the element's crystals."]}, "run_times": {"this_property": ["HSE06 single point (22 atoms, 18 k-points): 21 s on 16 vCPUs (AMD EPYC).", "r²SCAN DFPT permittivity and Born charges with their ground state (22 atoms, 3×3×3 k-mesh, further k-points of its own for the field's response): 14 s on 16 vCPUs (AMD EPYC).", "pydefect, image-charge correction: 2 s on 4 vCPUs (AMD EPYC).", "HSE06 ΔSCF core-level binding energy from a ground state and a spin-polarised core-hole run (44 atoms, 9 k-points): 15 min on 32 vCPUs (AMD EPYC).", "r²SCAN single point (22 atoms, 18 k-points): 9 s on 4 vCPUs (AMD EPYC).", "r²SCAN ΔSCF core-level binding energy from a ground state and a spin-polarised core-hole run (44 atoms, 9 k-points): 64 s on 16 vCPUs (AMD EPYC).", "Together these used 8.7 vCPU-hours."]}}